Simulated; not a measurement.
{"formula": "BaPt2In2", "space_group": "I4/mmm", "property": "plasma frequency and Fermi velocity", "method": {"name": "r²SCAN", "program": "The DFT code and BoltzTraP2 26.3.1", "known_error": "In our tests on 28 metals, its plasma frequencies missed the measured ones by 13% in the median and were mostly too high, most of all in the magnets Fe and FeSn, at 1.7 and 2.6 times the measured."}, "notes": ["BoltzTraP2 interpolated the bands from 380 irreducible k-points. The sums over the Fermi surface are at 300 K, without spin–orbit coupling. The plasma frequency is Drude's, unscreened. All electrons are taken to have one mean free path λ, which isn't calculated. Correlations that make electrons heavier are left out."], "caution": "The crystal's structure or ground state is in some doubt; see the notes after the results.", "values": {"plasma_frequency_eV": 4.54, "rms_fermi_velocity_1e5_m_per_s": 7.12, "resistivity_times_mean_free_path_1e-16_ohm_m2": 17.8, "lowest_plasma_frequency_eV": 3.54, "highest_plasma_frequency_eV": 4.97, "resistivity_times_mean_free_path_along_best_axis_1e-16_ohm_m2": 15.2, "resistivity_times_mean_free_path_along_worst_axis_1e-16_ohm_m2": 26.9}, "structure": {"cell": {"a": 4.948, "c": 10.315}, "sites": [["Ba", "2a", 0, 0, 0], ["Pt", "4d", 0, 0.5, 0.25], ["In", "4e", 0, 0, 0.3537]], "relaxed_in": "r²SCAN", "starting_structure": "a calculated one from the Open Quantum Materials Database"}, "ground_state": {"method": "r²SCAN", "program": "dft", "energy_above_hull_meV_per_atom": 71, "magnetic_order": "none"}, "notes_on_the_results": {"notes": ["The plasma frequency is 4.97 eV in the ab plane and 3.54 along c, with a root mean square of 4.54. On their own k-mesh, these sums have 0.39 states per eV and atom at the Fermi level.", "The resistivity times λ is 15.2 × 10⁻¹⁶ Ω m² in the ab plane and 26.9 along c, with a harmonic mean of 17.8.", "The remaining notes are on the crystal's structure and ground state.", "Another structure of this formula, one from the Materials Project in space group I4/mmm too but with its atoms arranged differently, lies 70 meV per atom below the crystal."]}, "run_times": {"this_property": ["r²SCAN single point with band energies, 4 runs (5 atoms, 400 k-points): from 13 s (bands at 66 k-points) to 41 s (bands at 320 k-points) on 4 vCPUs (Intel Xeon), summing to 1.9 min.", "r²SCAN single point with band energies (5 atoms, 400 k-points, bands at 380 k-points): 9 s on 16 vCPUs (AMD EPYC).", "BoltzTraP2, band interpolation and Boltzmann transport, 3 runs (5 atoms, 5 bands): from 5 s (66 irreducible k-points) to 7 s (380 irreducible k-points) on 4 vCPUs (AMD EPYC), summing to 19 s.", "Together these used 11 vCPU-minutes."]}}